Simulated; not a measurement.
{"formula": "In3AlF6", "space_group": "Fmmm", "property": "spin–orbit splittings at the band edges", "method": {"name": "r²SCAN with spin–orbit coupling", "program": "dft", "known_error": "In our tests on 11 semiconductors with no atom heavier than tellurium, r²SCAN's split-off energies were typically 5% under the measured ones (in Carrier and Wei, arXiv:cond-mat/0403409), while its gaps are usually too narrow, and its spin splittings have had only one test against measurement (Sakano et al., arXiv:1205.3005)."}, "notes": ["The bands, and so the gap, were made self-consistent with spin–orbit coupling, with no atom moved.", "The crystal has an inversion, which with time reversal keeps every level twofold, so no band's spins are split.", "Coordinates of k are in the reciprocal axes of the conventional cell.", "The remaining notes are on the crystal's structure and ground state.", "The gap of a halide in r²SCAN is typically 25 to 35% too narrow, by our tests."], "structure": {"cell": {"a": 7.367, "b": 8.866, "c": 10.456}, "sites": [["In", "4a", 0, 0, 0], ["In", "8f", 0.25, 0.25, 0.25], ["Al", "4b", 0, 0, 0.5], ["F", "8h", 0, 0.2957, 0], ["F", "16n", 0.1747, 0, 0.3771]], "relaxed_in": "r²SCAN", "starting_structure": "a calculated one from the Alexandria database"}, "values": {"r²SCAN_gap_without_the_coupling_eV": 1.29, "r²SCAN_gap_with_the_coupling_eV": 1.28, "valence_top_at": "Γ", "conduction_bottom_at": "near k = (0, 0.3, 1)", "valence_spin_splitting_meV": 0, "valence_spin_splitting_coefficient_α_eV_Å": 0, "conduction_spin_splitting_meV": 0, "conduction_spin_splitting_coefficient_α_eV_Å": 0}, "ground_state": {"method": "r²SCAN", "program": "dft", "energy_above_hull_meV_per_atom": 110, "magnetic_order": "none"}, "notes_on_the_results": {"notes": ["Without the coupling, neither edge is a threefold level that lies clear of the other bands, so no split-off energy is given."]}, "run_times": {"this_property": ["r²SCAN+SOC single point with band energies (10 atoms, 4×4×4 k-mesh, with a search for the band edges over many further k-points): 8 s on 16 vCPUs (AMD EPYC)."]}}